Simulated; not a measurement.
{"formula": "CeBi2Cu2O4S2", "space_group": "I4/mmm", "property": "magnetic ground state among collinear orders", "method": {"name": "r²SCAN", "program": "dft", "known_error": "On compounds of Ce, Yb and the actinides in our tests, it told rightly whether a magnet has a net moment or is an antiferromagnet in 29 of 41, and gave moments to 30 of 43 that have no magnetic order. Its competing phases and elements may have used any of our builds. Put on one zero, their energies agreed within 0.13 meV per atom in nine of ten, but about one magnetic run in fifty ended in another state."}, "notes": ["The moments are spins alone, and a site's is that within a sphere whose radius is about 0.4 of its atom's shortest bond.", "The values with spin–orbit coupling rest on a further run, with no atom moved and the spins started along c. All the others leave it out.", "The polarisation is averaged over about 0.1 eV.", "r²SCAN leaves the 4f electron of trivalent Ce at the Fermi level, which can make an insulator a metal. A partly filled 4f shell has several states in r²SCAN, and a calculation can end in one that is up to 0.1 eV per atom above the lowest. r²SCAN binds monovalent Cu in oxides too weakly against divalent Cu and the metal, by about 0.1 eV for each Cu atom in our test against measurement. So it makes Cu₂O unstable against CuO and Cu, though the real one is stable.", "Without a U, r²SCAN can turn an insulating oxide or halide with moments into a metal."], "caution": "Some of these results are doubtful; see the notes after them.", "structure": {"cell": {"a": 3.872, "c": 22.933}, "sites": [["Ce", "2a", 0, 0, 0], ["Bi", "4e", 0, 0, 0.3864], ["Cu", "4d", 0, 0.5, 0.25], ["O", "8g", 0, 0.5, 0.0606], ["S", "4e", 0, 0, 0.1896]], "relaxed_in": "r²SCAN", "starting_structure": "a calculated one from the Alexandria database"}, "values": {"magnetic_order": "ferrimagnetic", "kind_of_order_is_decided_in_this_method": false, "net_moment_μB_per_formula_unit": 0.01, "magnetisation_T": 0.001, "site_moments_μB": {"Ce": 0.27, "Cu": -0.07, "S": -0.04}, "spin_polarisation_at_fermi_level_percent": 68, "with_spin_orbit": {"sizes_of_spin_moments_μB": {"Ce": 0.23}}, "without_it_on_the_same_k_points": {"sizes_of_spin_moments_μB": {"Ce": 0.27}}, "list_of_orders": [{"order": "spins opposed in half of the Ce–Ce pairs at 3.87 Å and half at 11.76 Å", "energy_meV_per_magnetic_atom": -3.2}, {"order": "parallel spins on Ce (0.2 μB on Ce)", "energy_meV_per_magnetic_atom": 0}, {"order": "spins opposed in none of the Ce–Ce pairs at 3.87 Å and all at 11.76 Å (0.2 μB on Ce)", "energy_meV_per_magnetic_atom": 0.2}, {"order": "no moments", "energy_meV_per_magnetic_atom": 4.9}]}, "ground_state": {"method": "r²SCAN", "program": "dft", "energy_above_hull_meV_per_atom": 10}, "notes_on_the_results": {"notes": ["By their coarse meshes of k-points, the list's energies can be several meV off.", "The magnetic order is undecided, since the lowest states are too close to rank with confidence. The values are for one of them. The sites' moments are largely cancelled by an opposed spin that is spread over the other atoms and between them. DFT often gives a metal weak moments that the real one lacks, so this one's may not be real.", "This is the lowest state found from nine collinear starts. The list's distances and energies, per Ce, are from rougher runs with fewer k-points, on the structure to which parallel spins first relaxed. With the two compared states relaxed and with the full k-points, the best other state whose large spins aren't parallel lies 3.5 meV per Ce higher.", "Parallel spins gain 8.2 meV per Ce on leaving the crystal's symmetry, under which the electrons share a degenerate level's orbitals equally. That comes from filling some of those orbitals rather than others, together with the distortion, and mostly from the filling if the atoms hardly move.", "Spin–orbit coupling, which the search of orders leaves out, splits an f shell's levels by itself, so the real crystal may gain nothing by distorting.", "The spin of the negative moments has a gap of 0.50 eV, with the Fermi level within 0.05 eV of its lower edge."]}}